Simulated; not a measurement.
{"formula": "MgScHf2N4", "space_group": "Imma", "property": "band gap", "method": {"name": "HSE06, without phonons or spin–orbit coupling", "program": "dft", "known_error": "In our tests HSE06 closed several narrow gaps, of up to 0.3 eV, and an optical one of 0.75 eV. A zero can also be false where the real crystal has a lower symmetry."}, "notes": ["The calculation keeps the crystal's symmetry, so it could miss a gap that needs orbitals or charges to order, or atoms to pair."], "structure": {"cell": {"a": 6.344, "b": 6.357, "c": 8.979}, "sites": [["Mg", "4a", 0, 0, 0], ["Sc", "4c", 0.25, 0.25, 0.25], ["Hf", "4b", 0, 0, 0.5], ["Hf", "4d", 0.25, 0.25, 0.75], ["N", "8h", 0, 0.0037, 0.7477], ["N", "8i", 0.2439, 0.25, 0.5026]], "relaxed_in": "r²SCAN", "starting_structure": "a calculated one from the Alexandria database"}, "values": {"band_gap_eV": 0.0}, "ground_state": {"method": "r²SCAN", "program": "dft", "energy_above_hull_meV_per_atom": 13, "band_gap_eV": 0.0, "band_gap_with_spin_orbit_eV": 0.0, "magnetic_order": "none"}, "run_times": {"this_property": ["HSE06 single point with band energies (16 atoms, 75 k-points, bands at 8 k-points): 38 s on 16 vCPUs (Intel Xeon)."]}}